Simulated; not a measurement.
{"formula": "CuGeAsS", "space_group": "R3m", "property": "surface energy and work function", "of": {"face": "(1 0 -1 1)", "terminations": ["half a plane of S, with Cu at 1.19 Å beneath it as cut", "half a plane of S, with Ge at 0.39 Å beneath it as cut"]}, "method": {"name": "r²SCAN on a slab", "program": "dft", "known_error": "In our r²SCAN tests, work functions were 0.2 eV too low on average and up to 0.7 (37 faces of 16 crystals), and five elements' mean surface energies within 21% of measurement; compounds' are untested."}, "notes": ["The surface stress is rough: in our test on one face of a metal, it went from 0.8 to 1.9 N/m with the mesh and the thickness.", "The cut leaves half of one plane on each side, and a face that ends in a whole plane can have very different values.", "The cut breaks 6.1 Cu–S (2.29 Å), 4.1 Ge–As (2.47 Å) and 2.0 Ge–S (2.22 Å) bonds per nm², for the two new faces together.", "The slab's two sides differ, so its energy and stress are their means, and any pair of numbers is in the order of the terminations.", "The slab is bare and stoichiometric. A learned potential (PET-OMat) chose its cut and starting positions, from which r²SCAN relaxed it, with its middle held. A reconstruction may have been missed, and no other thickness was tried.", "The remaining notes are on the crystal's structure and ground state.", "r²SCAN puts Cu's and Ag's filled d levels too high, so such a compound's gap is typically 0.6 to 1.1 eV too narrow, and can close."], "caution": "Some of these results are doubtful; see the notes after them.", "structure": {"cell": {"a": 3.843, "c": 18.811}, "sites": [["Cu", "3a", 0, 0, 0], ["Ge", "3a", 0, 0, 0.4823], ["As", "3a", 0, 0, 0.8728], ["S", "3a", 0, 0, 0.3642]], "relaxed_in": "r²SCAN", "starting_structure": "a calculated one from the Alexandria database", "slab": {"atoms": 40, "thickness_A": 16.4, "surface_cell": {"a": 6.65, "b": 7.69, "gamma": 73.2}}}, "values": {"mean_surface_energy_J_per_m2": 0.81, "work_function_eV": [5.48, 4.52], "mean_tensile_surface_stress_averaged_over_directions_N_per_m": 1.2, "outer_atoms_move_out_from_slab_middle_A": [{"S": -0.28}, {"S": 0.2}]}, "ground_state": {"method": "r²SCAN", "program": "dft", "energy_above_hull_meV_per_atom": 0, "magnetic_order": "none"}, "notes_on_the_results": {"notes": ["Relaxing forms new As–S bonds of 2.32 Å.", "It moves S atoms by up to 1.2 Å, so the values are of a face that has rearranged, and may no longer end as it was cut.", "Another cut of this face gives 0.92 J/m², as the mean of its two sides.", "Another cut of this face gives 0.81 J/m², as the mean of its two sides."]}, "run_times": {"this_property": ["The learned potential PET-OMat, first guess at the structure, which DFT may not use (4 atoms): 10 s on 4 vCPUs (AMD EPYC).", "The learned potential PET-OMat, screening and relaxations of candidate slabs, 3 runs (at most 112 atoms): from 50 s (1 face) to 83 s (12 faces) on 16 vCPUs, summing to 3.1 min.", "r²SCAN relaxation in a fixed cell (8 atoms, 100 k-points, cell with vacuum, 5 steps): 22 s on 4 vCPUs (AMD EPYC).", "r²SCAN relaxation in a fixed cell, 4 runs (cell with vacuum): from 45 s (20 atoms, 60 k-points, 5 steps) to 4.8 min (40 atoms, 30 k-points, 8 steps) on 16 vCPUs (AMD EPYC), summing to 11 min.", "r²SCAN single point, 4 runs: from 33 s (8 atoms, 225 k-points, cell with vacuum) to 2.9 min (4 atoms, 2,835 k-points) on 4 vCPUs, summing to 7.0 min.", "r²SCAN single point, 5 runs: from 43 s (20 atoms, 135 k-points, cell with vacuum) to 2.4 min (40 atoms, 72 k-points, cell with vacuum) on 16 vCPUs (AMD EPYC), summing to 6.9 min.", "Together these used 6.0 vCPU-hours.", "These runs were for 5 cuts of its faces together."]}}